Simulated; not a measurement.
{"formula": "Fe3Ni6Al", "space_group": "P2_1/m", "property": "relaxed structure and formation energy", "method": {"name": "r²SCAN", "program": "dft", "known_error": "On magnetic metals in our tests, it missed measured formation enthalpies by 0.08 eV per atom and volumes by 2% on average. Its competing phases and elements may have used any of our builds. Put on one zero, their energies agreed within 0.13 meV per atom in nine of ten, but about one magnetic run in fifty ended in another state."}, "notes": ["A learned potential took the relaxation's first steps, and DFT finished it. No distortion of lower symmetry was looked for, except any that an order of spins or orbitals brings, so the crystal may be unstable against one.", "The hull is built from a list of measured and predicted phases of these elements, in the same method. Most of those were relaxed by a learned potential and then loosely by DFT, which in a few left the potential's cell as it was.", "In our tests the cohesive energies of 22 transition metals missed by 0.4 eV per atom on average, and a compound carries its elements' errors in proportion.", "The states at the Fermi level are averaged over about 0.1 eV.", "A label such as Fe1 counts that element's sites, in the structure's order.", "The formation energy is relative to ferromagnetic bcc Fe, ferromagnetic fcc Ni and fcc Al.", "Our list of phases has no other structure of this formula, so none was compared.", "r²SCAN puts the magnetic metals Cr, Fe and Co too low in energy beside many of their compounds, so one that has been made can seem unstable, most of all where that element is among its competing phases. In our tests, the formation energies of CoSb, Co₂P, Zr₂Co, HfCo₂, FeGe, FeSi and Cr₃Si lay about 0.1 to 0.2 eV per atom above measured ones, but those of Pt's alloys with Cr or Fe (CrPt₃, FePt, FePt₃ and Fe₃Pt) lay about as far below.", "r²SCAN can give a metal moments that are too large, or that the real one lacks, and can choose the wrong order."], "structure": {"cell": {"a": 7.837, "b": 3.576, "c": 7.968, "beta": 91.05}, "sites": [["Fe", "2e", 0.0555, 0.25, 0.4013], ["Fe", "2e", 0.2495, 0.25, 0.9985], ["Fe", "2e", 0.8468, 0.25, 0.7943], ["Ni", "2e", 0.1446, 0.25, 0.7028], ["Ni", "2e", 0.3578, 0.25, 0.3023], ["Ni", "2e", 0.5505, 0.25, 0.9027], ["Ni", "2e", 0.6564, 0.25, 0.1907], ["Ni", "2e", 0.7454, 0.25, 0.4934], ["Ni", "2e", 0.9516, 0.25, 0.0999], ["Al", "2e", 0.4426, 0.25, 0.6143]], "relaxed_in": "r²SCAN", "before_relaxation": {"source": "a calculated one from the Alexandria database", "space_group": "P2_1/m", "cell": {"a": 7.918, "b": 3.583, "c": 8.009, "beta": 90.84}, "sites": [["Fe", "2e", 0.0538, 0.25, 0.4], ["Fe", "2e", 0.2502, 0.25, 0.999], ["Fe", "2e", 0.847, 0.25, 0.7956], ["Ni", "2e", 0.1427, 0.25, 0.7022], ["Ni", "2e", 0.3554, 0.25, 0.3019], ["Ni", "2e", 0.5518, 0.25, 0.903], ["Ni", "2e", 0.6556, 0.25, 0.1926], ["Ni", "2e", 0.7473, 0.25, 0.496], ["Ni", "2e", 0.9528, 0.25, 0.0992], ["Al", "2e", 0.4415, 0.25, 0.6151]]}}, "values": {"formation_energy_eV_per_atom": -0.203, "energy_above_hull_meV_per_atom": 30, "cohesive_energy_eV_per_atom": 4.75, "band_gap_eV": 0.0, "states_at_fermi_level_per_eV_per_atom": 0.58, "unenhanced_sommerfeld_coefficient_mJ_per_K2_per_mol_of_atoms": 1.36, "density_g_per_cm3": 8.13, "volume_Å3_per_atom": 11.16, "magnetic_order": "ferromagnetic", "kind_of_order_is_decided_in_this_method": true, "net_moment_μB_per_formula_unit": 12.07, "dimensions_of_bonding": 3, "is_polar": false, "nearest_neighbours_Å": {"Ni–Al": 2.43, "Ni–Ni": 2.43, "Fe–Ni": 2.46}, "neighbours": {"Fe1 and Fe3": "8 Ni at 2.46 to 2.56 Å and 4 Fe at 2.50 to 2.56 Å [cuboctahedron]", "Fe2": "10 Ni at 2.46 to 2.55 Å and 2 Fe at 2.56 Å [cuboctahedron]", "Ni1": "1 Al at 2.45 Å, 5 Fe at 2.46 to 2.51 Å and 6 Ni (4 at 2.51 and 2 at 2.54 Å) [cuboctahedron]", "Ni2 and Ni5": "3 Al at 2.46 to 2.58 Å, 4 Fe at 2.51 to 2.55 Å and 5 Ni at 2.50 to 2.56 Å [cuboctahedron]", "Ni3": "7 Ni at 2.43 to 2.53 Å, 1 Al at 2.43 Å and 4 Fe (2 at 2.49 and 2 at 2.50 Å) [cuboctahedron]", "Ni4": "8 Ni at 2.43 to 2.52 Å, 2 Fe at 2.46 Å and 2 Al at 2.50 Å [cuboctahedron]", "Ni6": "5 Ni (1 at 2.44, 2 at 2.51 and 2 at 2.52 Å) and 7 Fe at 2.48 to 2.56 Å [cuboctahedron]", "Al": "10 Ni at 2.43 to 2.58 Å and 2 Al at 2.72 Å [cuboctahedron]"}, "shortest_distances_of_other_pairs_Å": {"Fe–Al": 3.44}, "lowest_mixture_of_other_formulas": [{"formula": "FeNi", "space_group": "P4/mmm", "share_of_atoms": 0.514, "formation_energy_eV_per_atom": -0.105, "structure_is_from": "the Materials Project"}, {"formula": "Ni2Al", "space_group": "Pmma", "share_of_atoms": 0.257, "formation_energy_eV_per_atom": -0.515, "structure_is_by_analogy": true}, {"formula": "Fe3Ni12Al", "space_group": "P4/mmm", "share_of_atoms": 0.229, "formation_energy_eV_per_atom": -0.204, "structure_is_from": "Alexandria"}], "energy_above_that_mixture_meV_per_atom": 30}, "notes_on_the_results": {"notes": ["The relaxed crystal is itself among the listed phases, one from Alexandria."]}, "run_times": {"relaxation_and_ground_state": ["The learned potential PET-OMat, first guess at the structure, which DFT may not use (20 atoms): 8 s on 4 vCPUs (AMD EPYC).", "r²SCAN single point, 2 runs (20 atoms, spin-polarised): 30 s (40 k-points) and 2.0 min (400 k-points) on 4 vCPUs (Intel Xeon 6975P-C).", "r²SCAN single point, 43 runs: from 7 s (20 atoms, 168 k-points, light settings) to 4.1 min (40 atoms, 90 k-points, spin-polarised, light settings) on 16 vCPUs, summing to 50 min.", "r²SCAN relaxation (20 atoms, 192 k-points, spin-polarised, 5 steps): 5 s on one H100 GPU.", "r²SCAN relaxation, 3 runs (spin-polarised): from 35 s (40 atoms, 96 k-points, 5 steps) to 2.1 min (40 atoms, 96 k-points, 6 steps) on 16 vCPUs, summing to 3.7 min.", "r²SCAN single point with band energies, 2 runs (20 atoms, 400 k-points, bands at 137 k-points, spin-polarised): 49 to 78 s each on 16 vCPUs (AMD EPYC).", "Together these used 15 vCPU-hours and 5 s of an H100."]}}